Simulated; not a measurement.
{"formula": "La6BiP2S3", "space_group": "C2/m", "property": "orbital make-up of the electronic states", "method": {"name": "r²SCAN+rVV10, with Löwdin's projections of the states", "program": "our DFT code", "known_error": "In our tests on 61 crystals, our DFT code and VASP agreed within 0.05 eV on a centre and 1 point on a share nine times in ten, but another choice of orbitals often changes a share by 10 to 60% of itself, and typically moves a centre by 0.1 eV, or by 0.3 for an early metal's d and 0.7 for a metal's p."}, "notes": ["Our DFT code projects the states on free atoms' orbitals, made orthogonal by Löwdin's method, and our own script averages over energy, so counts and shares are approximate.", "A shell's centre is the mean energy of the middle 80% of its filled states, over all its element's atoms, and its marks are the means around their 10% and 90% points. Its count includes its share of the bonds, so a formally empty shell has one too.", "Energies are from the Fermi level, and states are counted down to −12 eV, or −17 for La 5d, Bi 6s, Bi 6p, P 3p and S 3p. A shell may have gaps between its marks, so its centre is a mean and needn't be a level. Weight in a distant band can pull a mark far out, and the centre too.", "Densities of states are of both spins, and are converged to about 5%, except beside narrow peaks and in dips. Those at the Fermi level are averaged over about 0.1 eV, so beside a steep edge they take in its tail.", "The rest of the states lies in shells that aren't named, such as most elements' outer s, or in no orbital, as between the atoms. Most metals' empty p shells aren't projected on, so their neighbours' counts and shares take in part of that weight.", "The d shell of La is wide enough to take in part of the neighbours' states, so its weight in the filled states and at the Fermi level can be too high.", "The f shell of La is empty in the free atom, so its count is mixed in from other states, and its weight in the filled states and at the Fermi level depends much on the projection.", "These states are calculated without spin–orbit coupling, which would split Bi 6p."], "structure": {"cell": {"a": 18.623, "b": 4.285, "c": 8.584, "beta": 102.59}, "sites": [["La", "4i", 0.1686, 0, 0.5799], ["La", "4i", 0.174, 0, 0.095], ["La", "4i", 0.4972, 0, 0.729], ["Bi", "2a", 0, 0, 0], ["P", "4i", 0.3319, 0, 0.6646], ["S", "2c", 0, 0, 0.5], ["S", "4i", 0.3354, 0, 0.1672]], "relaxed_in": "r²SCAN+rVV10", "starting_structure": "a calculated one from the Alexandria database"}, "values": {"filled_shells": {"La 5d": {"electrons_per_atom": 2.0, "centre_eV": null, "lower_mark_eV": null, "upper_mark_eV": -0.4}, "La 4f": {"electrons_per_atom": 0.2, "centre_eV": -2.31, "lower_mark_eV": -5.0, "upper_mark_eV": -0.2}, "Bi 6s": {"electrons_per_atom": 1.5, "centre_eV": -10.73, "lower_mark_eV": -10.8, "upper_mark_eV": -10.5}, "Bi 6p": {"electrons_per_atom": 3.6, "centre_eV": -2.16, "lower_mark_eV": -3.2, "upper_mark_eV": -1.5}, "P 3p": {"electrons_per_atom": 3.8, "centre_eV": -2.61, "lower_mark_eV": -3.2, "upper_mark_eV": -2.2}, "S 3p": {"electrons_per_atom": 4.6, "centre_eV": -4.42, "lower_mark_eV": -4.9, "upper_mark_eV": -3.4}}, "states_at_the_fermi_level_per_eV_per_atom": 0.37, "mean_states_per_eV_per_atom_in_ranges_from_the_fermi_level": {"−1.5 to 0 eV": 0.19, "−0.3 to 0 eV": 0.35, "0 to 0.3 eV": 0.4, "0 to 1.5 eV": 0.72}, "shares_at_the_fermi_level_percent": {"La 5d": 73, "La 4f": 13, "S 3p": 3, "Bi 6p": 3, "P 3p": 3, "the rest": 5}, "states_at_the_fermi_level_per_eV_per_atom_of_its_element": {"La 5d": 0.54, "La 4f": 0.095, "Bi 6s": 0.001, "Bi 6p": 0.13, "P 3p": 0.057, "S 3p": 0.049}}, "ground_state": {"method": "r²SCAN+rVV10", "program": "our DFT code", "energy_above_hull_meV_per_atom": 55, "magnetic_order": "none"}, "notes_on_the_results": {"notes": ["Part of La 5d lies far down, among the s bands, which pull its lower mark down to −8.7 eV, and can pull its centre too, which comes out at −3.10 eV, so neither is given as a value.", "Within 1.5 eV of the Fermi level the density of states, per eV and atom and averaged over about 0.1 eV, is highest (1.39) at the upper end of that range. Within 1.5 eV of the Fermi level it is lowest (0.067) at −1.15 eV."]}, "run_times": {"this_property": ["Our DFT code, r²SCAN+rVV10 single point with density of states (12 atoms, 405 k-points, 2,048-point k-mesh for the density of states): 81 s on 16 vCPUs (AMD EPYC)."]}}